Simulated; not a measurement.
{"formula": "C12H30Cl2N2NiO6", "space_group": "P-1", "property": "effective masses", "method": {"name": "r²SCAN+rVV10 without spin–orbit coupling or phonons, as the bare bands' conductivity masses, averaged over each edge's carriers at 300 K", "program": "The DFT code and BoltzTraP2 26.3.1"}, "notes": ["A carrier's mass is the harmonic mean over directions.", "The distance to the next band is the least at one k-point, among the states within 0.1 eV of the edge.", "A density-of-states mass is that of one band with both spins which would hold as many carriers.", "The moments are held in their order, which a real crystal may have lost at 300 K. Another order, even of nearly the same energy, can halve or double a heavy mass.", "Values are capped at 50 mₑ. A heavier mass is only rough, and the interpolation's noise can make it far too light.", "Coordinates of k are in the reciprocal axes of the conventional cell.", "The remaining notes are on the crystal's structure and ground state.", "Without a U, the gap in r²SCAN+rVV10 of a compound with moments on an open d shell can be several times too narrow.", "r²SCAN+rVV10 can choose the wrong magnetic order, or give one to a crystal that really has none."], "caution": "Some of these results are doubtful; see the notes after them.", "values": {"electron_mass_mₑ": "over 50", "electron_masses_by_direction_mₑ": {"at 2° from [111]": 27, "at 8° from [11−1]": "over 50", "at 6° from [1−10]": "over 50"}, "electron_density_of_states_mass_mₑ": 14, "effective_density_of_conduction_states_at_300_K_per_cm3": 1.3e+21, "conduction_bottom_at": "zone-boundary point k = (0.5, −0.5, 0)", "distance_to_the_next_conduction_band_of_its_spin_eV": 0.21, "distance_to_the_conduction_bottom_of_the_other_spin_eV": 2.0, "hole_mass_mₑ": 17, "hole_masses_by_direction_mₑ": {"at 8° from c": 7.8, "at 13° from [1−10]": 35, "at 26° from [110]": 43}, "hole_density_of_states_mass_mₑ": 7.8, "effective_density_of_valence_states_at_300_K_per_cm3": 5.5e+20, "valence_top_at": "zone-boundary point k = (0.5, 0.5, −0.5)", "distance_to_the_next_valence_band_of_its_spin_eV": 0.75, "distance_to_the_valence_top_of_the_other_spin_eV": 0.65}, "structure": {"cell": {"a": 7.228, "b": 7.325, "c": 8.862, "alpha": 110.07, "beta": 102.71, "gamma": 96.44}, "sites": [["N", "2i", 0.086, 0.929, 0.2114], ["H", "2i", 0.0533, 0.9095, 0.6153], ["H", "2i", 0.0488, 0.3677, 0.9229], ["H", "2i", 0.053, 0.2836, 0.711], ["H", "2i", 0.1289, 0.7081, 0.8106], ["H", "2i", 0.1096, 0.42, 0.4292], ["H", "2i", 0.196, 0.1128, 0.4706], ["H", "2i", 0.2343, 0.5987, 0.2568], ["H", "2i", 0.2753, 0.3248, 0.3181], ["H", "2i", 0.2913, 0.7976, 0.0985], ["H", "2i", 0.303, 0.0967, 0.7632], ["H", "2i", 0.3295, 0.7501, 0.5483], ["H", "2i", 0.3745, 0.3375, 0.9226], ["H", "2i", 0.3888, 0.1822, 0.0867], ["H", "2i", 0.3873, 1.0156, 0.2796], ["H", "2i", 0.4767, 0.7297, 0.3314], ["Ni", "1a", 0, 0, 0], ["C", "2i", 0.0671, 0.2427, 0.8202], ["C", "2i", 0.0877, 0.1053, 0.3601], ["C", "2i", 0.1279, 0.2935, 0.3277], ["C", "2i", 0.2664, 0.1991, 0.87], ["C", "2i", 0.28, 0.8765, 0.2247], ["C", "2i", 0.3267, 0.7472, 0.3239], ["O", "2i", 0.0002, 0.7258, 0.829], ["O", "2i", 0.2719, 0.1106, -0.0078], ["O", "2i", 0.3004, 0.835, 0.4857], ["Cl", "2i", 0.3684, 0.6297, 0.7444]], "relaxed_in": "r²SCAN+rVV10", "starting_structure": "a measured one from the Crystallography Open Database"}, "ground_state": {"method": "r²SCAN+rVV10", "program": "dft", "energy_above_hull_meV_per_atom": 157, "magnetic_order": "ferromagnetic", "kind_of_order_is_decided_in_this_method": false}, "notes_on_the_results": {"notes": ["Electrons, whose edge lies at the zone-boundary point k = (0.5, −0.5, 0): 27.2 mₑ at 2° from [111], 640 at 8° from [11−1] and 5800 at 6° from [1−10], with a harmonic mean of 78. Their density-of-states mass, that of one band with both spins which would hold as many carriers as all their valleys do, is 14.2 mₑ. At the edge's own wavevector, the next band of its spin lies 0.28 eV higher. Among the states within 0.1 eV of the edge, that vertical distance falls to about 0.21 eV. The other spin's edge lies about 2.00 eV higher.", "HSE06 puts the valence top at zone-boundary point k = (0.5, 0, −0.5), so the holes' masses may differ from these.", "The gap of these bands, 2.93 eV, is well under HSE06's, 5.23, but HSE06 can overstate the gaps of such compounds, so either may be the nearer.", "The remaining notes are on the crystal's structure and ground state.", "Its volume ends 6% smaller than in the measured structure from which it began. The calculation leaves out thermal and zero-point expansion.", "The magnetic order is undecided, since the lowest states are too close to rank with confidence. The spins lie 7.2 Å or more apart and hardly couple, so they would be paramagnetic at all but the lowest temperatures."], "on_the_method": {"known_error": "We have no test on magnets or on crystals of molecules or on bands as narrow as its electrons' and holes', whose masses depend strongly on the functional, and whose real carriers often hop as small polarons."}}, "run_times": {"this_property": ["r²SCAN+rVV10 single point with band energies, 5 runs (53 atoms, 100 k-points, spin-polarised): from 30 s (bands at 1 k-point) to 86 s (bands at 320 k-points) on 16 vCPUs, summing to 5.1 min.", "BoltzTraP2, band interpolation and Boltzmann transport (53 atoms, 3 bands, 158 irreducible k-points): 3 s on 4 vCPUs (Intel Xeon).", "Together these used 82 vCPU-minutes."]}}